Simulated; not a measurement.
{"formula": "AuPaBr6", "space_group": "P-1", "property": "orbital make-up of the electronic states", "method": {"name": "r²SCAN+rVV10, with Löwdin's projections of the states", "program": "our DFT code", "known_error": "In our tests on 61 crystals, our DFT code and VASP agreed within 0.05 eV on a centre and 1 point on a share nine times in ten, but another choice of orbitals often changes a share by 10 to 60% of itself, and typically moves a centre by 0.1 eV, or by 0.3 for an early metal's d and 0.7 for a metal's p."}, "notes": ["Our DFT code projects the states on free atoms' orbitals, made orthogonal by Löwdin's method, and our own script averages over energy, so counts and shares are approximate.", "A shell's centre is the mean energy of the middle 80% of its filled states, over all its element's atoms, and its marks are the means around their 10% and 90% points. Its count includes its share of the bonds, so a formally empty shell has one too.", "Energies are from the valence-band top, and states are counted down to −12 eV, or −17 for Pa 6d and Br 4p. A shell may have gaps between its marks, so its centre is a mean and needn't be a level. Weight in a distant band can pull a mark far out, and the centre too.", "In reality the 5f states of Pa are much changed by spin–orbit coupling and by correlation, which are left out, so their figures are only a rough guide.", "The shares of the highest filled and the lowest empty state are means over any states that are degenerate with them. Those within 0.3 eV can differ, since a flatter band nearby can outweigh that state.", "The rest of the states lies in shells that aren't named, such as most elements' outer s, or in no orbital, as between the atoms. Most metals' empty p shells aren't projected on, so their neighbours' counts and shares take in part of that weight.", "The d shell of Pa is wide enough to take in part of the neighbours' states, so its weight in the filled states can be too high.", "These states are calculated without spin–orbit coupling, which would split Au 5d and Br 4p.", "The remaining notes are on the crystal's structure and ground state.", "Few compounds of Pa have been made, so a missing competing phase is likelier than usual.", "Where empty 5f levels set the gap, that in r²SCAN+rVV10 can be far narrower than a hybrid functional's, and we haven't tested it against measurement.", "With spin–orbit coupling a gap in r²SCAN+rVV10 is usually too narrow, so it needn't be nearer the real one than the gap without."], "values": {"filled_shells": {"Au 5d": {"electrons_per_atom": 9.6, "centre_eV": -2.05, "lower_mark_eV": -4.1, "upper_mark_eV": -0.6}, "Pa 6d": {"electrons_per_atom": 2.6, "centre_eV": null, "lower_mark_eV": null, "upper_mark_eV": -1.6}, "Pa 5f": {"electrons_per_atom": 1.7, "centre_eV": -1.39, "lower_mark_eV": -2.4, "upper_mark_eV": -0.6}, "Br 4p": {"electrons_per_atom": 5.2, "centre_eV": -1.98, "lower_mark_eV": -3.6, "upper_mark_eV": -0.6}}, "shares_within_0.3_eV_of_the_valence_band_top_percent": {"Br 4p": 56, "Au 5d": 28, "Pa 5f": 4, "the rest": 11}, "shares_within_0.3_eV_of_the_conduction_band_bottom_percent": {"Pa 5f": 95, "Br 4p": 4, "the rest": 1}, "shares_of_the_highest_filled_state_percent": {"Br 4p": 62, "Au 5d": 26, "Pa 5f": 1, "the rest": 12}, "shares_of_the_lowest_empty_state_percent": {"Pa 5f": 99, "the rest": 1}}, "structure": {"cell": {"a": 7.103, "b": 6.623, "c": 7.311, "alpha": 111.1, "beta": 94.46, "gamma": 120.01}, "sites": [["Au", "1a", 0, 0, 0], ["Pa", "1d", 0.5, 0, 0], ["Br", "2i", 0.1075, 0.839, 0.7016], ["Br", "2i", 0.2623, 0.799, 0.2278], ["Br", "2i", 0.4196, 0.534, 0.7556]], "relaxed_in": "r²SCAN+rVV10", "starting_structure": "a calculated one from the Alexandria database"}, "ground_state": {"method": "r²SCAN+rVV10", "program": "our DFT code", "energy_above_hull_meV_per_atom": 16, "magnetic_order": "none"}, "notes_on_the_results": {"notes": ["Part of Pa 6d lies far down, among the s bands, which pull its lower mark down to −14.2 eV, and can pull its centre too, which comes out at −4.40 eV, so neither is given as a value."]}, "run_times": {"this_property": ["Our DFT code, r²SCAN+rVV10 single point with density of states (8 atoms, 100 k-points, 900-point k-mesh for the density of states): 42 s on 16 vCPUs (Intel Xeon)."]}}